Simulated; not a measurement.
{"series": "A free film of wurtzite (P6₃mc) AlN with (10-10) faces, 6 layers of cations thick, in a 2×1 cell, at its crystal's own lattice, with n × (H2O taken up) on each face of the cell", "what_changes": "the number n", "about": "These values are gathered from the members' own records, and the series may have further members that aren't given here. A pair of members is compared in the methods that have both. The methods disagree on it if two put it in opposite orders, each by more than any stated margin, and it's otherwise too close to tell if one is within that margin. Signs are counted likewise. A percentage is null where the mean size is within the margin. Agreement between methods doesn't show that they're right.", "quantities": [{"quantity": "the mean surface energy of its two faces, against free H2O at 0 K, in J/m²", "methods_and_checks": ["Single points, in VASP unless another code is named, on r²SCAN+rVV10 structures that the learned potential PET-MAD searched, at 0 K with static nuclei. One-shot HSE06 is HSE06's energy and levels on r²SCAN+rVV10's orbitals, without self-consistency. r²SCAN+rVV10's adsorption energies of water, with no vibrations, against 10 heats measured on oxides' powders: 39% off on average (our mark is 25%), and 10 are too large in size; the changes between them are 59% off (mark 50%), and 26 of 33 go the right way. This missed our marks. r²SCAN+rVV10's adsorption energies of water and ammonia, with no vibrations, against 6 from thermal desorption off single faces of TiO2 and MgO: 24% off on average (our mark is 25%), and 5 are too large in size; the changes between them are 40% off (mark 50%), and 6 of 6 go the right way. This met our marks. r²SCAN+rVV10's surface energies with water, against 7 measured on powders: 62% off on average (our mark is 25%), and 0 are too large in size; the changes between them are 92% off (mark 50%), and 13 of 17 go the right way. This missed our marks. A search with twice the effort, from another seed, found a lower form, by over 0.02 J/m², in 3 of 34 films with an ending or moved ions that keep their phase. The largest gain was 0.09 J/m², or 8% of their mean surface energy. The records give the forms so found, but a film with no such start may have missed as much."], "members": [{"member": "n = 1", "r²SCAN+rVV10": 0.582, "r²SCAN": 0.442, "PBEsol": 0.451, "LDA": 0.431, "one-shot HSE06": 0.487}, {"member": "n = 2", "note": "The first empty level of the film lies so near the vacuum's that it may be a state of the vacuum. It lies on another cut of the crystal than the one that breaks the fewest bonds, on which it ended higher or left its phase. Its cut leaves part of a rumpled layer on each face, so each of its layers here joins parts of two. Like films may lie on either cut, and a difference between them can be mainly due to that. The bare film that its change counts from lies on another cut of the crystal, so that change includes rearranging the film from one cut to the other.", "r²SCAN+rVV10": -1.134, "r²SCAN": -1.214, "PBEsol": -1.053, "LDA": -1.275, "one-shot HSE06": -1.042}, {"member": "n = 3", "note": "It lies on another cut of the crystal than the one that breaks the fewest bonds, on which it ended higher or left its phase. Its cut leaves part of a rumpled layer on each face, so each of its layers here joins parts of two. Like films may lie on either cut, and a difference between them can be mainly due to that. The bare film that its change counts from lies on another cut of the crystal, so that change includes rearranging the film from one cut to the other. Some of its molecules are on no cation, and its levels depend on how those are turned, so they aren't compared.", "r²SCAN+rVV10": -1.847, "r²SCAN": -1.866, "PBEsol": -1.706, "LDA": -2.123, "one-shot HSE06": -1.585}, {"member": "n = 4", "r²SCAN+rVV10": -2.56, "r²SCAN": -2.615, "PBEsol": -2.348, "LDA": -2.82, "one-shot HSE06": -2.316}], "agreement": {"margin": 0.02, "all methods": {"on_each_member's_sign": {"agree": 4, "disagree": 0}, "on_each_pair's_order": {"agree": 6, "disagree": 0}}, "r²SCAN against r²SCAN+rVV10": {"on_each_member's_sign": {"agree": 4, "disagree": 0}, "on_each_pair's_order": {"agree": 6, "disagree": 0}, "mean_difference": -0.0735, "mean_absolute_difference_as_percent_of_the_mean_size": 4.8, "mean_absolute_difference_in_changes_between_members_as_percent_of_their_mean_size": 3.8}, "PBEsol against r²SCAN+rVV10": {"on_each_member's_sign": {"agree": 4, "disagree": 0}, "on_each_pair's_order": {"agree": 6, "disagree": 0}, "mean_difference": 0.0758, "mean_absolute_difference_as_percent_of_the_mean_size": 9.2, "mean_absolute_difference_in_changes_between_members_as_percent_of_their_mean_size": 10.7}, "LDA against r²SCAN+rVV10": {"on_each_member's_sign": {"agree": 4, "disagree": 0}, "on_each_pair's_order": {"agree": 6, "disagree": 0}, "mean_difference": -0.207, "mean_absolute_difference_as_percent_of_the_mean_size": 13.5, "mean_absolute_difference_in_changes_between_members_as_percent_of_their_mean_size": 5.1}, "one-shot HSE06 against r²SCAN+rVV10": {"on_each_member's_sign": {"agree": 4, "disagree": 0}, "on_each_pair's_order": {"agree": 6, "disagree": 0}, "mean_difference": 0.126, "mean_absolute_difference_as_percent_of_the_mean_size": 11.3, "mean_absolute_difference_in_changes_between_members_as_percent_of_their_mean_size": 12.1}}}, {"quantity": "the film's energy over the compound's usual crystal, against free H2O at 0 K, in meV per cation", "methods_and_checks": ["Single points, in VASP unless another code is named, on r²SCAN+rVV10 structures that the learned potential PET-MAD searched, at 0 K with static nuclei. One-shot HSE06 is HSE06's energy and levels on r²SCAN+rVV10's orbitals, without self-consistency. r²SCAN+rVV10's adsorption energies of water, with no vibrations, against 10 heats measured on oxides' powders: 39% off on average (our mark is 25%), and 10 are too large in size; the changes between them are 59% off (mark 50%), and 26 of 33 go the right way. This missed our marks. r²SCAN+rVV10's adsorption energies of water and ammonia, with no vibrations, against 6 from thermal desorption off single faces of TiO2 and MgO: 24% off on average (our mark is 25%), and 5 are too large in size; the changes between them are 40% off (mark 50%), and 6 of 6 go the right way. This met our marks. r²SCAN+rVV10's surface energies with water, against 7 measured on powders: 62% off on average (our mark is 25%), and 0 are too large in size; the changes between them are 92% off (mark 50%), and 13 of 17 go the right way. This missed our marks. A search with twice the effort, from another seed, found a lower form, by over 0.02 J/m², in 3 of 34 films with an ending or moved ions that keep their phase. The largest gain was 0.09 J/m², or 8% of their mean surface energy. The records give the forms so found, but a film with no such start may have missed as much."], "members": [{"member": "n = 1", "r²SCAN+rVV10": 93.3, "r²SCAN": 70.9, "PBEsol": 72.3, "LDA": 69.0, "one-shot HSE06": 78.1}, {"member": "n = 2", "note": "The first empty level of the film lies so near the vacuum's that it may be a state of the vacuum. It lies on another cut of the crystal than the one that breaks the fewest bonds, on which it ended higher or left its phase. Its cut leaves part of a rumpled layer on each face, so each of its layers here joins parts of two. Like films may lie on either cut, and a difference between them can be mainly due to that. The bare film that its change counts from lies on another cut of the crystal, so that change includes rearranging the film from one cut to the other.", "r²SCAN+rVV10": -181.8, "r²SCAN": -194.6, "PBEsol": -168.9, "LDA": -204.5, "one-shot HSE06": -167.0}, {"member": "n = 3", "note": "It lies on another cut of the crystal than the one that breaks the fewest bonds, on which it ended higher or left its phase. Its cut leaves part of a rumpled layer on each face, so each of its layers here joins parts of two. Like films may lie on either cut, and a difference between them can be mainly due to that. The bare film that its change counts from lies on another cut of the crystal, so that change includes rearranging the film from one cut to the other. Some of its molecules are on no cation, and its levels depend on how those are turned, so they aren't compared.", "r²SCAN+rVV10": -296.2, "r²SCAN": -299.3, "PBEsol": -273.5, "LDA": -340.4, "one-shot HSE06": -254.1}, {"member": "n = 4", "r²SCAN+rVV10": -410.5, "r²SCAN": -419.2, "PBEsol": -376.4, "LDA": -452.2, "one-shot HSE06": -371.3}], "agreement": {"margin": 3.0, "all methods": {"on_each_member's_sign": {"agree": 4, "disagree": 0}, "on_each_pair's_order": {"agree": 6, "disagree": 0}}, "r²SCAN against r²SCAN+rVV10": {"on_each_member's_sign": {"agree": 4, "disagree": 0}, "on_each_pair's_order": {"agree": 6, "disagree": 0}, "mean_difference": -11.7, "mean_absolute_difference_as_percent_of_the_mean_size": 4.8, "mean_absolute_difference_in_changes_between_members_as_percent_of_their_mean_size": 3.8}, "PBEsol against r²SCAN+rVV10": {"on_each_member's_sign": {"agree": 4, "disagree": 0}, "on_each_pair's_order": {"agree": 6, "disagree": 0}, "mean_difference": 12.2, "mean_absolute_difference_as_percent_of_the_mean_size": 9.2, "mean_absolute_difference_in_changes_between_members_as_percent_of_their_mean_size": 10.8}, "LDA against r²SCAN+rVV10": {"on_each_member's_sign": {"agree": 4, "disagree": 0}, "on_each_pair's_order": {"agree": 6, "disagree": 0}, "mean_difference": -33.2, "mean_absolute_difference_as_percent_of_the_mean_size": 13.5, "mean_absolute_difference_in_changes_between_members_as_percent_of_their_mean_size": 5.0}, "one-shot HSE06 against r²SCAN+rVV10": {"on_each_member's_sign": {"agree": 4, "disagree": 0}, "on_each_pair's_order": {"agree": 6, "disagree": 0}, "mean_difference": 20.2, "mean_absolute_difference_as_percent_of_the_mean_size": 11.3, "mean_absolute_difference_in_changes_between_members_as_percent_of_their_mean_size": 12.1}}}, {"quantity": "the film's gap, in eV", "methods_and_checks": ["Single points, in VASP unless another code is named, on r²SCAN+rVV10 structures that the learned potential PET-MAD searched, at 0 K with static nuclei. One-shot HSE06 is HSE06's energy and levels on r²SCAN+rVV10's orbitals, without self-consistency. The crystals' ionisation energies in HSE06, one-shot or self-consistent, against 9 from photoemission on oxides and GaN: 7% off on average (our mark is 10%), and 3 are too large in size; the changes between them are 71% off (mark 50%), and 24 of 27 go the right way. This missed our marks. A search with twice the effort, from another seed, found a lower form, by over 0.02 J/m², in 3 of 34 films with an ending or moved ions that keep their phase. The largest gain was 0.09 J/m², or 8% of their mean surface energy. The records give the forms so found, but a film with no such start may have missed as much. With hydrogen on the faces, the levels depend on which of several nearly tied arrangements is lowest. In 33 of our first 94 watered films with several forms, those within 0.1 eV of each other differed by over 0.5 eV in the vacuum's step, and by up to 1.9 eV, or 30% of an ionisation energy. One-shot gaps are wider than self-consistent ones by 10% in TiO2, 32% in CeO2, and within 5% of them in our other compounds that had both."], "members": [{"member": "n = 1", "r²SCAN+rVV10": 3.23, "one-shot HSE06": 3.9}, {"member": "n = 2", "note": "The first empty level of the film lies so near the vacuum's that it may be a state of the vacuum. It lies on another cut of the crystal than the one that breaks the fewest bonds, on which it ended higher or left its phase. Its cut leaves part of a rumpled layer on each face, so each of its layers here joins parts of two. Like films may lie on either cut, and a difference between them can be mainly due to that. The bare film that its change counts from lies on another cut of the crystal, so that change includes rearranging the film from one cut to the other.", "r²SCAN+rVV10": 3.55, "one-shot HSE06": 3.99}, {"member": "n = 3", "note": "It lies on another cut of the crystal than the one that breaks the fewest bonds, on which it ended higher or left its phase. Its cut leaves part of a rumpled layer on each face, so each of its layers here joins parts of two. Like films may lie on either cut, and a difference between them can be mainly due to that. The bare film that its change counts from lies on another cut of the crystal, so that change includes rearranging the film from one cut to the other. Some of its molecules are on no cation, and its levels depend on how those are turned, so they aren't compared."}, {"member": "n = 4", "r²SCAN+rVV10": 3.71, "one-shot HSE06": 4.65}], "agreement": {"margin": 0.05, "one-shot HSE06 against r²SCAN+rVV10": {"on_each_member's_sign": {"agree": 3, "disagree": 0}, "on_each_pair's_order": {"agree": 3, "disagree": 0}, "mean_difference": 0.683, "mean_absolute_difference_as_percent_of_the_mean_size": 19.5, "mean_absolute_difference_in_changes_between_members_as_percent_of_their_mean_size": 104.2}}}, {"quantity": "the crystal's ionisation energy through the film's faces, as their mean, in eV", "methods_and_checks": ["Single points, in VASP unless another code is named, on r²SCAN+rVV10 structures that the learned potential PET-MAD searched, at 0 K with static nuclei. One-shot HSE06 is HSE06's energy and levels on r²SCAN+rVV10's orbitals, without self-consistency. The crystals' ionisation energies in HSE06, one-shot or self-consistent, against 9 from photoemission on oxides and GaN: 7% off on average (our mark is 10%), and 3 are too large in size; the changes between them are 71% off (mark 50%), and 24 of 27 go the right way. This missed our marks. A search with twice the effort, from another seed, found a lower form, by over 0.02 J/m², in 3 of 34 films with an ending or moved ions that keep their phase. The largest gain was 0.09 J/m², or 8% of their mean surface energy. The records give the forms so found, but a film with no such start may have missed as much. With hydrogen on the faces, the levels depend on which of several nearly tied arrangements is lowest. In 33 of our first 94 watered films with several forms, those within 0.1 eV of each other differed by over 0.5 eV in the vacuum's step, and by up to 1.9 eV, or 30% of an ionisation energy. One-shot gaps are wider than self-consistent ones by 10% in TiO2, 32% in CeO2, and within 5% of them in our other compounds that had both."], "members": [{"member": "n = 1", "r²SCAN+rVV10": 4.75, "one-shot HSE06": 5.31}, {"member": "n = 2", "note": "The first empty level of the film lies so near the vacuum's that it may be a state of the vacuum. It lies on another cut of the crystal than the one that breaks the fewest bonds, on which it ended higher or left its phase. Its cut leaves part of a rumpled layer on each face, so each of its layers here joins parts of two. Like films may lie on either cut, and a difference between them can be mainly due to that. The bare film that its change counts from lies on another cut of the crystal, so that change includes rearranging the film from one cut to the other.", "r²SCAN+rVV10": 3.94, "one-shot HSE06": 4.51}, {"member": "n = 3", "note": "It lies on another cut of the crystal than the one that breaks the fewest bonds, on which it ended higher or left its phase. Its cut leaves part of a rumpled layer on each face, so each of its layers here joins parts of two. Like films may lie on either cut, and a difference between them can be mainly due to that. The bare film that its change counts from lies on another cut of the crystal, so that change includes rearranging the film from one cut to the other. Some of its molecules are on no cation, and its levels depend on how those are turned, so they aren't compared."}, {"member": "n = 4", "r²SCAN+rVV10": 7.03, "one-shot HSE06": 7.6}], "agreement": {"margin": 0.05, "one-shot HSE06 against r²SCAN+rVV10": {"on_each_member's_sign": {"agree": 3, "disagree": 0}, "on_each_pair's_order": {"agree": 3, "disagree": 0}, "mean_difference": 0.567, "mean_absolute_difference_as_percent_of_the_mean_size": 10.8, "mean_absolute_difference_in_changes_between_members_as_percent_of_their_mean_size": 0.3}}}, {"quantity": "the energy of the change from the bare film, against free H2O at 0 K, in eV for each (H2O taken up)", "methods_and_checks": ["Single points, in VASP unless another code is named, on r²SCAN+rVV10 structures that the learned potential PET-MAD searched, at 0 K with static nuclei. One-shot HSE06 is HSE06's energy and levels on r²SCAN+rVV10's orbitals, without self-consistency. r²SCAN+rVV10's adsorption energies of water, with no vibrations, against 10 heats measured on oxides' powders: 39% off on average (our mark is 25%), and 10 are too large in size; the changes between them are 59% off (mark 50%), and 26 of 33 go the right way. This missed our marks. r²SCAN+rVV10's adsorption energies of water and ammonia, with no vibrations, against 6 from thermal desorption off single faces of TiO2 and MgO: 24% off on average (our mark is 25%), and 5 are too large in size; the changes between them are 40% off (mark 50%), and 6 of 6 go the right way. This met our marks. r²SCAN+rVV10's surface energies with water, against 7 measured on powders: 62% off on average (our mark is 25%), and 0 are too large in size; the changes between them are 92% off (mark 50%), and 13 of 17 go the right way. This missed our marks. A search with twice the effort, from another seed, found a lower form, by over 0.02 J/m², in 3 of 34 films with an ending or moved ions that keep their phase. The largest gain was 0.09 J/m², or 8% of their mean surface energy. The records give the forms so found, but a film with no such start may have missed as much."], "members": [{"member": "n = 1", "r²SCAN+rVV10": -3.967, "r²SCAN": -3.861, "PBEsol": -3.664, "LDA": -3.913, "one-shot HSE06": -3.613}, {"member": "n = 2", "note": "The first empty level of the film lies so near the vacuum's that it may be a state of the vacuum. It lies on another cut of the crystal than the one that breaks the fewest bonds, on which it ended higher or left its phase. Its cut leaves part of a rumpled layer on each face, so each of its layers here joins parts of two. Like films may lie on either cut, and a difference between them can be mainly due to that. The bare film that its change counts from lies on another cut of the crystal, so that change includes rearranging the film from one cut to the other.", "r²SCAN+rVV10": -3.634, "r²SCAN": -3.523, "PBEsol": -3.279, "LDA": -3.598, "one-shot HSE06": -3.278}, {"member": "n = 3", "note": "It lies on another cut of the crystal than the one that breaks the fewest bonds, on which it ended higher or left its phase. Its cut leaves part of a rumpled layer on each face, so each of its layers here joins parts of two. Like films may lie on either cut, and a difference between them can be mainly due to that. The bare film that its change counts from lies on another cut of the crystal, so that change includes rearranging the film from one cut to the other. Some of its molecules are on no cation, and its levels depend on how those are turned, so they aren't compared.", "r²SCAN+rVV10": -2.88, "r²SCAN": -2.767, "PBEsol": -2.604, "LDA": -2.942, "one-shot HSE06": -2.533}, {"member": "n = 4", "r²SCAN+rVV10": -2.503, "r²SCAN": -2.435, "PBEsol": -2.262, "LDA": -2.542, "one-shot HSE06": -2.252}], "agreement": {"margin": 0.03, "all methods": {"on_each_member's_sign": {"agree": 4, "disagree": 0}, "on_each_pair's_order": {"agree": 6, "disagree": 0}}, "r²SCAN against r²SCAN+rVV10": {"on_each_member's_sign": {"agree": 4, "disagree": 0}, "on_each_pair's_order": {"agree": 6, "disagree": 0}, "mean_difference": 0.0995, "mean_absolute_difference_as_percent_of_the_mean_size": 3.1, "mean_absolute_difference_in_changes_between_members_as_percent_of_their_mean_size": 2.7}, "PBEsol against r²SCAN+rVV10": {"on_each_member's_sign": {"agree": 4, "disagree": 0}, "on_each_pair's_order": {"agree": 6, "disagree": 0}, "mean_difference": 0.294, "mean_absolute_difference_as_percent_of_the_mean_size": 9.0, "mean_absolute_difference_in_changes_between_members_as_percent_of_their_mean_size": 7.2}, "LDA against r²SCAN+rVV10": {"on_each_member's_sign": {"agree": 4, "disagree": 0}, "on_each_pair's_order": {"agree": 6, "disagree": 0}, "mean_difference": -0.00275, "mean_absolute_difference_as_percent_of_the_mean_size": 1.5, "mean_absolute_difference_in_changes_between_members_as_percent_of_their_mean_size": 8.2}, "one-shot HSE06 against r²SCAN+rVV10": {"on_each_member's_sign": {"agree": 4, "disagree": 0}, "on_each_pair's_order": {"agree": 6, "disagree": 0}, "mean_difference": 0.327, "mean_absolute_difference_as_percent_of_the_mean_size": 10.1, "mean_absolute_difference_in_changes_between_members_as_percent_of_their_mean_size": 6.3}}}, {"quantity": "the mean surface stress, in N/m", "methods_and_checks": ["Single points, in VASP unless another code is named, on r²SCAN+rVV10 structures that the learned potential PET-MAD searched, at 0 K with static nuclei. One-shot HSE06 is HSE06's energy and levels on r²SCAN+rVV10's orbitals, without self-consistency. It hasn't been checked against measurements. A search with twice the effort, from another seed, found a lower form, by over 0.02 J/m², in 3 of 34 films with an ending or moved ions that keep their phase. The largest gain was 0.09 J/m², or 8% of their mean surface energy. The records give the forms so found, but a film with no such start may have missed as much."], "members": [{"member": "n = 1", "r²SCAN+rVV10": 2.37}, {"member": "n = 2", "note": "The first empty level of the film lies so near the vacuum's that it may be a state of the vacuum. It lies on another cut of the crystal than the one that breaks the fewest bonds, on which it ended higher or left its phase. Its cut leaves part of a rumpled layer on each face, so each of its layers here joins parts of two. Like films may lie on either cut, and a difference between them can be mainly due to that. The bare film that its change counts from lies on another cut of the crystal, so that change includes rearranging the film from one cut to the other.", "r²SCAN+rVV10": 0.34}, {"member": "n = 3", "note": "It lies on another cut of the crystal than the one that breaks the fewest bonds, on which it ended higher or left its phase. Its cut leaves part of a rumpled layer on each face, so each of its layers here joins parts of two. Like films may lie on either cut, and a difference between them can be mainly due to that. The bare film that its change counts from lies on another cut of the crystal, so that change includes rearranging the film from one cut to the other. Some of its molecules are on no cation, and its levels depend on how those are turned, so they aren't compared.", "r²SCAN+rVV10": 0.21}, {"member": "n = 4", "r²SCAN+rVV10": 0.51}]}, {"quantity": "the polar shift in the film's middle, as a percentage of the crystal's", "methods_and_checks": ["Single points, in VASP unless another code is named, on r²SCAN+rVV10 structures that the learned potential PET-MAD searched, at 0 K with static nuclei. One-shot HSE06 is HSE06's energy and levels on r²SCAN+rVV10's orbitals, without self-consistency. It hasn't been checked against measurements. A search with twice the effort, from another seed, found a lower form, by over 0.02 J/m², in 3 of 34 films with an ending or moved ions that keep their phase. The largest gain was 0.09 J/m², or 8% of their mean surface energy. The records give the forms so found, but a film with no such start may have missed as much. With hydrogen on the faces, the levels depend on which of several nearly tied arrangements is lowest. In 33 of our first 94 watered films with several forms, those within 0.1 eV of each other differed by over 0.5 eV in the vacuum's step, and by up to 1.9 eV, or 30% of an ionisation energy."], "members": [{"member": "n = 1", "r²SCAN+rVV10": 100.0}, {"member": "n = 2", "note": "The first empty level of the film lies so near the vacuum's that it may be a state of the vacuum. It lies on another cut of the crystal than the one that breaks the fewest bonds, on which it ended higher or left its phase. Its cut leaves part of a rumpled layer on each face, so each of its layers here joins parts of two. Like films may lie on either cut, and a difference between them can be mainly due to that. The bare film that its change counts from lies on another cut of the crystal, so that change includes rearranging the film from one cut to the other.", "r²SCAN+rVV10": 100.0}, {"member": "n = 3", "note": "It lies on another cut of the crystal than the one that breaks the fewest bonds, on which it ended higher or left its phase. Its cut leaves part of a rumpled layer on each face, so each of its layers here joins parts of two. Like films may lie on either cut, and a difference between them can be mainly due to that. The bare film that its change counts from lies on another cut of the crystal, so that change includes rearranging the film from one cut to the other. Some of its molecules are on no cation, and its levels depend on how those are turned, so they aren't compared.", "r²SCAN+rVV10": 100.0}, {"member": "n = 4", "r²SCAN+rVV10": 100.0}]}]}